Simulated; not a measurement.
{"formula": "Y4Mg3Ag", "space_group": "P4/mmm", "property": "relaxed structure and formation energy", "method": {"name": "r²SCAN", "program": "dft", "known_error": "On alloys and other crystals with few anions or none in our tests, it missed measured formation enthalpies by 0.05 eV per atom and volumes by 1.5% on average. Its competing phases and elements may have used any of our builds. Put on one zero, their energies agreed within 0.13 meV per atom in nine of ten, but about one magnetic run in fifty ended in another state."}, "notes": ["A learned potential took the relaxation's first steps, and DFT finished it. No distortion of lower symmetry was looked for, except any that an order of spins or orbitals brings, so the crystal may be unstable against one.", "The hull is built from a list of measured and predicted phases of these elements, in the same method. Most of those were relaxed by a learned potential and then loosely by DFT, which in a few left the potential's cell as it was.", "In our tests the cohesive energies of 22 transition metals missed by 0.4 eV per atom on average, and a compound carries its elements' errors in proportion.", "The states at the Fermi level are averaged over about 0.1 eV.", "A label such as Y1 counts that element's sites, in the structure's order.", "The formation energy is relative to hcp Y (ferromagnetic in r²SCAN, unlike the real metal; the moments lower that metal by about 40 meV per Y atom), hcp Mg and fcc Ag.", "Our list of phases has no other structure of this formula, so none was compared."], "caution": "Some of these results are doubtful; see the notes after them.", "structure": {"cell": {"a": 3.73, "c": 15.334}, "sites": [["Y", "2g", 0, 0, 0.1292], ["Y", "2g", 0, 0, 0.386], ["Mg", "1c", 0.5, 0.5, 0], ["Mg", "2h", 0.5, 0.5, 0.255], ["Ag", "1d", 0.5, 0.5, 0.5]], "relaxed_in": "r²SCAN", "before_relaxation": {"source": "a calculated one from the Alexandria database", "space_group": "P4/mmm", "cell": {"a": 3.755, "c": 15.056}, "sites": [["Y", "2g", 0, 0, 0.1284], ["Y", "2g", 0, 0, 0.3828], ["Mg", "1c", 0.5, 0.5, 0], ["Mg", "2h", 0.5, 0.5, 0.2532], ["Ag", "1d", 0.5, 0.5, 0.5]]}}, "values": {"formation_energy_eV_per_atom": -0.159, "energy_above_hull_meV_per_atom": 6, "cohesive_energy_eV_per_atom": 3.22, "band_gap_eV": 0.0, "states_at_fermi_level_per_eV_per_atom": 0.81, "unenhanced_sommerfeld_coefficient_mJ_per_K2_per_mol_of_atoms": 1.91, "density_g_per_cm3": 4.17, "volume_Å3_per_atom": 26.67, "magnetic_order": "ferromagnetic", "kind_of_order_is_decided_in_this_method": false, "net_moment_μB_per_formula_unit": 0.68, "dimensions_of_bonding": 3, "is_polar": false, "nearest_neighbours_Å": {"Y–Ag": 3.16, "Y–Mg": 3.27}, "neighbours": {"Y1": "8 Mg (4 at 3.27 and 4 at 3.30 Å) and 4 Y at 3.73 Å", "Y2": "4 Ag at 3.16 Å, 4 Mg at 3.32 Å and 5 Y (1 at 3.50 and 4 at 3.73 Å)", "Mg1": "8 Y at 3.30 Å", "Mg2": "8 Y (4 at 3.27 and 4 at 3.32 Å), 4 Mg at 3.73 Å and 1 Ag at 3.76 Å", "Ag": "8 Y at 3.16 Å, 4 Ag at 3.73 Å and 2 Mg at 3.76 Å"}, "lowest_mixture_of_other_formulas": [{"formula": "YMg", "space_group": "Pm-3m", "share_of_atoms": 0.75, "formation_energy_eV_per_atom": -0.112, "structure_is_from": "the Materials Project"}, {"formula": "YAg", "space_group": "Pm-3m", "share_of_atoms": 0.25, "formation_energy_eV_per_atom": -0.323, "structure_is_from": "the Materials Project"}], "energy_above_that_mixture_meV_per_atom": 6}, "notes_on_the_results": {"notes": ["The relaxed crystal is itself among the listed phases, one from Alexandria.", "The magnetic order is undecided, since a rougher run with opposed spins, which are slight within the atomic spheres, ended near or below parallel spins and wasn't followed up. DFT often gives a metal weak moments that the real one lacks, so this one's may not be real."]}, "run_times": {"relaxation_and_ground_state": ["The learned potential PET-MAD, first guess at the structure, which DFT may not use (8 atoms): 19 s on 4 vCPUs (AMD EPYC).", "r²SCAN single point, 13 runs: from 10 s (8 atoms, 196 k-points, light settings) to 57 s (16 atoms, 100 k-points, spin-polarised, light settings) on 4 vCPUs (AMD EPYC), summing to 5.3 min.", "r²SCAN single point (16 atoms, 128 k-points, spin-polarised, light settings): 38 s on 16 vCPUs (AMD EPYC).", "r²SCAN relaxation, 2 runs (8 atoms): 10 s (392 k-points, 5 steps) and 20 s (196 k-points, spin-polarised, 6 steps) on 16 vCPUs (AMD EPYC).", "r²SCAN relaxation (8 atoms, 196 k-points, 5 steps): 22 s on 4 vCPUs (AMD EPYC).", "r²SCAN single point with band energies (8 atoms, 392 k-points, bands at 123 k-points, spin-polarised): 20 s on 16 vCPUs (AMD EPYC).", "Together these used 48 vCPU-minutes."]}}